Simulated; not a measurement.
{"formula": "Pt3Cu2Ga", "space_group": "Cmmm", "property": "electric field gradients and quadrupole couplings", "method": {"name": "r²SCAN", "program": "dft", "known_error": "These runs use's own PAW data, which differ from the ground state's."}, "notes": ["The gradients are for atoms at rest. Vzz is the tensor's principal value of largest size. A coupling is the size of eQVzz/h, for the isotope's tabulated quadrupole moment Q (Stone, IAEA, INDC(NDS)-0833, 2021). A site's number counts its element's sites in the structure's order.", "Spin–orbit coupling is left out, which can move the gradients at and beside Pt. In our tests it moved some heavy elements' by next to nothing, and Bi's in Bi₂Se₃ by over half."], "caution": "Some of these results are doubtful; see the notes after them.", "structure": {"cell": {"a": 3.986, "b": 11.99, "c": 6.918}, "sites": [["Pt", "4k", 0, 0, 0.2433], ["Pt", "8n", 0, 0.3322, 0.256], ["Cu", "2b", 0.5, 0, 0], ["Cu", "2c", 0.5, 0, 0.5], ["Cu", "4i", 0, 0.1691, 0], ["Ga", "4j", 0, 0.1571, 0.5]], "relaxed_in": "r²SCAN", "starting_structure": "a calculated one from the Alexandria database"}, "values": {"sites": {"Pt1": {"Vzz_1e21_V_per_m2": 10.7, "asymmetry": 0.99}, "Pt2": {"Vzz_1e21_V_per_m2": 14.5, "asymmetry": 0.39, "Vzz_axis": "at 51° to its shortest bond (to Ga)"}, "Cu1": {"Vzz_1e21_V_per_m2": 0.56, "asymmetry": 0.53, "isotope": "63Cu", "quadrupole_coupling_size_MHz": 3.0, "highest_NQR_line_MHz": 1.57}, "Cu2": {"Vzz_1e21_V_per_m2": -2.2, "asymmetry": 0.25, "isotope": "63Cu", "quadrupole_coupling_size_MHz": 11.7, "highest_NQR_line_MHz": 5.92}, "Cu3": {"Vzz_1e21_V_per_m2": null}, "Ga": {"Vzz_1e21_V_per_m2": -3.41, "asymmetry": 0.62, "isotope": "69Ga", "quadrupole_coupling_size_MHz": 14.1, "highest_NQR_line_MHz": 7.48}}}, "ground_state": {"method": "r²SCAN", "program": "dft", "energy_above_hull_meV_per_atom": 12, "magnetic_order": "none"}, "notes_on_the_results": {"notes": ["In 10²¹ V/m², Vzz comes out as +0.23 (asymmetry 0.33) at Cu3. That isn't given as a value, since it changes much with the k-points.", "By Löwdin's projections in the DFT code, Pt1's d orbitals hold 9.14 electrons, and dxy + dx²−y² − (dxz + dyz)/2 − dz² is −0.07, with z along the axis of Vzz; Pt2's d orbitals hold 9.12 electrons, and dxy + dx²−y² − (dxz + dyz)/2 − dz² is −0.06, with z along the axis of Vzz. These counts move charge from anions to cations, so they compare only between sites with like neighbours, and to about 0.03 electron. A positive imbalance makes Vzz more positive, but uneven p orbitals, which aren't counted, often outweigh it.", "The gradient at Pt1 and Pt2 is what is left of large parts that cancel.", "At Cu1, Cu2 and Ga, a coarser mesh of k-points may change the gradient by up to a quarter, or by 0.04 × 10²¹ V/m² where it is small.", "We haven't compared a gradient at Pt1 and Pt2 with measurement, so the known error doesn't cover it.", "Where the asymmetry is near 1, Vzz's sign and axis say little.", "The remaining notes are on the crystal's structure and ground state.", "The crystal lies 12 meV per atom above another structure of this formula, one from our own calculations in space group C2/m."]}, "run_times": {"this_property": ["r²SCAN single point with electric field gradients (12 atoms, 1,120 k-points): 2.2 min on 4 vCPUs (Intel Xeon).", "r²SCAN single point with electric field gradients on a coarser k-mesh as a check (12 atoms, 540 k-points): 21 s on 4 vCPUs (Intel Xeon).", "r²SCAN single point (12 atoms, 540 k-points): 2.1 min on 4 vCPUs (Intel Xeon).", "Together these used 19 vCPU-minutes."]}}